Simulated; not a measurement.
{"material": "CuZn(110) on Ta₂O₅(100) (B-type pentoxide structure)", "family": "metal films on oxides and halides", "design": {"metal": "CuZn(110)", "substrate": "Ta2O5(100)"}, "interface": "CuZn(110) on Ta₂O₅(100) (B-type pentoxide structure)", "metal_structure": "caesium chloride", "model": "A clean film on a clean face, at 0 K. It is strained to a common cell with at least six of its atoms to a layer, and never to a smaller one or a multiple of that, even where the two lattices match, so it usually meets the face at many different sites. The work of adhesion is the work to part them, or twice the metal's surface energy if that is less. The contact angle follows from it by the Young–Dupré equation.", "method": "r²SCAN+rVV10 with PAW at 450 eV, in the DFT code. The learned potential PET-MAD searched for the face's reconstruction and the film's placing, and DFT relaxed the lowest that it found, with the ceramic's lower half held and the film's outer layers rigid. There is no dipole correction. Each material's crystal and surface energy, and an insulator's band edges, were calculated once beforehand, and aren't among this design's timed runs.", "check_against_measurements": {"summary": "The work of adhesion was compared with published wetting, mostly read at second hand (Harding 1970, Ogino 1973, Li 1992, Gladkikh 2015, and others). Nearly all is of liquid drops, whose works were divided by 0.78, the median ratio of the liquids' measured tensions to the calculated surface energies. On 46 pairs, changes were 0.73 J/m² off, against 0.84 for predicting none, but changes of substrate alone were no better than predicting none, and Fe, Co and Ni on silica came out about 1 J/m² too low. So the least change is supported only for a change of metal. A single contact angle, fitted to all pairs, does better, at 0.60. Pairs that reacted in the laboratory were left out, though some are allowed here, such as Ti on MgO. The angle was not scored, and the height and the barrier are unchecked. Three pairs that were found later, on Y₂O₃ and BaTiO₃, were missed by 0.4 to 0.6 J/m², and leave those figures nearly as they are. Only 16 of the listed crystals were compared, so the rest are unchecked, as are films of Sb, Bi and compounds.", "properties": {"work of adhesion": {"bar": "missed, with an error in a change of 0.73 J/m² where at most 0.45 was allowed, and 73% of signs right where 80% were needed", "least_change_taken_as_resolved": "0.8 J/m²"}}, "failed": {"a work of adhesion's change between two substrates": "an error in a change of 0.68 J/m², against a bar of 0.45 and 0.60 for predicting no change"}}, "warnings": ["A barrier below about 1 eV may be no barrier at all, since r²SCAN's Fermi level stops near its own conduction edge, which lies up to 0.8 eV below HSE06's.", "There is no Hubbard U, and no spin unless the metal is a magnet, so electrons that pass to the oxide's cations are poorly described.", "The film is perfectly ordered, and none of its elements is let gather at a face. Its contact angle is only formal."], "work_of_adhesion_J_per_m2": 0.71, "work_to_part_J_per_m2": 0.71, "work_to_part_before_sides_relax_J_per_m2": 0.97, "work_to_part_by_PET_MAD_J_per_m2": 0.48, "given_back_as_sides_relax_J_per_m2": {"film": 0.1, "ceramic": 0.17}, "contact_angle_degrees": 124, "metal_surface_energy_J_per_m2": 1.61, "ceramic_surface_energy_mean_of_both_faces_J_per_m2": 1.26, "first_layer_above_highest_ceramic_atom_angstrom": 2.07, "first_layer_to_nearest_ceramic_atom": {"Cu–O": {"least_angstrom": 2.11, "mean_angstrom": 2.63, "film_atoms": 9, "film_atoms_near_the_least": 4, "near_means_within_angstrom": 0.35}, "Cu–Ta": {"least_angstrom": 3.08, "mean_angstrom": 3.24, "film_atoms": 9, "film_atoms_near_the_least": 9, "near_means_within_angstrom": 0.35}, "Zn–O": {"least_angstrom": 2.08, "mean_angstrom": 2.57, "film_atoms": 9, "film_atoms_near_the_least": 4, "near_means_within_angstrom": 0.35}, "Zn–Ta": {"least_angstrom": 3.06, "mean_angstrom": 3.22, "film_atoms": 9, "film_atoms_near_the_least": 9, "near_means_within_angstrom": 0.35}}, "in_the_top_angstrom_of_a_cell_of_the_bare_face": "4 O and 2 Ta", "area_angstrom2": 106.8, "film_principal_strains": [0.0186, -0.0243], "angle_as_laid_between_film_shortest_in_plane_bond_and_face_shortest_repeat_degrees": 29.6, "k_mesh": [3, 3, 1], "electron_barrier_with_HSE06_edges_eV": 0.54, "ceramic_HSE06_gap_on_its_mesh_eV": 4.79, "barrier_range_over_the_middle_atoms_eV": 0.09, "barrier_definition": "The bulk's HSE06 conduction edge, lined up on the electrostatic potential at the slab's middle atoms, less the slab's r²SCAN+rVV10 Fermi level. The range is the span of those atoms' line-ups. That span is between single sites of a thin, relaxed slab, and isn't the mean's error. In 173 test designs the innermost atoms alone moved the mean by at most about 0.25 eV.", "bulk_HSE06_and_r2SCAN_edges_seconds_on_16_CPUs": 100, "crystals": ["Ta₂O₅ is indexed in C2/c, with a = 12.782 Å, b = 4.846 Å, c = 5.512 Å, β = 104.2°, as DFT relaxed it. It started from the Crystallography Open Database's entry 1528678, of Nb2O5, which PET-MAD relaxed first.", "CuZn is indexed in Pm-3m, with a = 2.906 Å, as DFT relaxed it. It started from the Crystallography Open Database's entry 9008814, which PET-MAD relaxed first."], "structure_relaxed_by_PET_MAD": {"cell_angstrom": [[-9.691, 0.0, 0.0], [-4.846, -11.024, 0.0], [0.0, 0.0, 30.737]], "elements": ["O", "O", "O", "O", "O", "O", "O", "O", "Ta", "Ta", "Ta", "Ta", "Ta", "Ta", "Ta", "Ta", "O", "O", "O", "O", "O", "O", "O", "O", "O", "O", "O", "O", "O", "O", "O", "O", "O", "O", "O", "O", "O", "O", "O", "O", "Ta", "Ta", "Ta", "Ta", "Ta", "Ta", "Ta", "Ta", "O", "O", "O", "O", "O", "O", "O", "O", "O", "O", "O", "O", "O", "O", "O", "O", "Ta", "Ta", "Ta", "Ta", "Ta", "Ta", "Ta", "Ta", "O", "O", "O", "O", "O", "O", "O", "O", "O", "O", "O", "O", "O", "O", "O", "O", "O", "O", "O", "O", "O", "O", "O", "O", "Ta", "Ta", "Ta", "Ta", "Ta", "Ta", "Ta", "Ta", "O", "O", "O", "O", "O", "O", "O", "O", "Zn", "Zn", "Zn", "Zn", "Zn", "Zn", "Zn", "Zn", "Zn", "Cu", "Cu", "Cu", "Cu", "Cu", "Cu", "Cu", "Cu", "Cu", "Zn", "Zn", "Zn", "Zn", "Zn", "Zn", "Zn", "Zn", "Zn", "Cu", "Cu", "Cu", "Cu", "Cu", "Cu", "Cu", "Cu", "Cu", "Zn", "Zn", "Zn", "Zn", "Zn", "Zn", "Zn", "Zn", "Zn", "Cu", "Cu", "Cu", "Cu", "Cu", "Cu", "Cu", "Cu", "Cu", "Zn", "Zn", "Zn", "Zn", "Zn", "Zn", "Zn", "Zn", "Zn", "Cu", "Cu", "Cu", "Cu", "Cu", "Cu", "Cu", "Cu", "Cu"], "positions_angstrom": [[-9.545, -5.083, 5.5], [-4.699, -5.083, 5.5], [-9.545, -10.595, 5.5], [-4.699, -10.595, 5.5], [-4.989, -2.327, 5.5], [-9.835, -2.327, 5.5], [-4.989, -7.839, 5.5], [-9.835, -7.839, 5.5], [-8.612, -1.079, 6.303], [-3.766, -1.079, 6.303], [-8.612, -6.591, 6.303], [-3.766, -6.591, 6.303], [-5.924, -3.836, 6.302], [-10.769, -3.836, 6.302], [-5.924, -9.348, 6.302], [-10.769, -9.348, 6.302], [-7.401, -2.585, 6.341], [-2.555, -2.585, 6.341], [-7.401, -8.098, 6.341], [-12.247, -8.098, 6.341], [-11.979, -10.855, 6.339], [-7.133, -10.855, 6.339], [-7.133, -5.342, 6.339], [-11.979, -5.342, 6.339], [-9.205, -0.983, 8.094], [-4.359, -0.983, 8.094], [-9.205, -6.495, 8.094], [-4.359, -6.495, 8.094], [-5.333, -3.739, 8.094], [-10.179, -3.739, 8.094], [-5.333, -9.252, 8.094], [-10.179, -9.252, 8.094], [-6.991, -1.868, 9.439], [-2.145, -1.868, 9.439], [-6.991, -7.38, 9.439], [-11.836, -7.38, 9.439], [-7.547, -4.624, 9.439], [-2.701, -4.624, 9.439], [-7.547, -10.136, 9.439], [-12.393, -10.136, 9.439], [-6.042, -3.396, 9.828], [-10.888, -3.396, 9.828], [-6.042, -8.908, 9.828], [-10.888, -8.908, 9.828], [-8.495, -0.64, 9.827], [-3.649, -0.64, 9.827], [-8.495, -6.152, 9.827], [-3.649, -6.152, 9.827], [-5.196, -5.192, 10.637], [-10.042, -5.192, 10.637], [-5.196, -10.705, 10.637], [-10.042, -10.705, 10.637], [-9.341, -2.436, 10.637], [-4.496, -2.436, 10.637], [-9.341, -7.949, 10.637], [-4.496, -7.949, 10.637], [-6.923, -3.513, 11.778], [-2.076, -3.512, 11.776], [-6.923, -9.024, 11.779], [-11.769, -9.025, 11.779], [-7.615, -0.755, 11.779], [-2.77, -0.754, 11.775], [-7.615, -6.267, 11.78], [-2.771, -6.27, 11.775], [-6.055, -5.326, 12.526], [-10.904, -5.328, 12.52], [-6.058, -10.839, 12.526], [-10.905, -10.838, 12.531], [-8.483, -2.57, 12.524], [-3.634, -2.566, 12.527], [-8.482, -8.081, 12.528], [-3.636, -8.082, 12.529], [-5.125, -1.33, 12.972], [-9.971, -1.331, 12.97], [-5.125, -6.843, 12.974], [-9.972, -6.844, 12.971], [-9.416, -4.086, 12.972], [-4.565, -4.084, 12.97], [-9.415, -9.598, 12.972], [-4.569, -9.599, 12.972], [-7.763, -2.199, 14.309], [-2.899, -2.185, 14.305], [-7.771, -7.72, 14.319], [-12.606, -7.72, 14.315], [-6.769, -4.948, 14.308], [-11.649, -4.964, 14.293], [-6.788, -10.475, 14.307], [-11.625, -10.465, 14.316], [-9.548, -0.547, 15.976], [-4.693, -0.528, 15.954], [-9.493, -6.02, 15.938], [-4.638, -6.021, 15.975], [-4.996, -3.268, 15.96], [-9.86, -3.31, 15.959], [-5.052, -8.776, 15.943], [-9.896, -8.775, 16.009], [-8.395, -2.101, 16.051], [-3.521, -2.05, 16.051], [-8.388, -7.575, 16.061], [-3.542, -7.595, 16.06], [-6.127, -4.811, 16.046], [-11.013, -4.855, 16.033], [-6.156, -10.34, 16.049], [-11.013, -10.345, 16.066], [-7.415, -3.6, 16.92], [-2.569, -3.598, 16.91], [-7.479, -9.144, 16.932], [-12.342, -9.152, 16.943], [-7.134, -0.846, 16.925], [-2.283, -0.822, 16.952], [-7.057, -6.369, 16.898], [-11.901, -6.39, 16.914], [-14.98, -10.942, 19.128], [-13.688, -7.011, 19.166], [-11.924, -3.552, 18.97], [-12.435, -11.964, 18.98], [-10.729, -8.542, 19.0], [-9.333, -4.712, 19.055], [-17.88, -9.484, 18.882], [-16.234, -6.147, 18.952], [-19.462, -13.276, 19.085], [-17.32, -11.977, 19.04], [-15.545, -8.58, 19.145], [-14.276, -4.648, 19.197], [-14.533, -13.332, 19.242], [-13.06, -9.391, 18.965], [-11.338, -6.144, 18.994], [-10.156, -10.885, 19.245], [-8.832, -7.094, 19.264], [-7.07, -3.582, 19.033], [-15.993, -12.634, 21.118], [-14.299, -9.04, 21.186], [-12.709, -5.366, 21.062], [-13.208, -13.986, 21.16], [-11.69, -10.199, 21.076], [-10.092, -6.506, 21.215], [-18.596, -11.519, 21.2], [-17.008, -7.806, 21.099], [-15.474, -4.042, 21.189], [-16.529, -10.212, 20.994], [-14.924, -6.516, 21.222], [-18.071, -13.976, 21.085], [-13.757, -11.543, 21.187], [-12.166, -7.792, 21.018], [-10.615, -4.036, 21.135], [-9.47, -9.029, 21.173], [-7.859, -5.384, 21.021], [-11.146, -12.623, 21.076], [-15.144, -10.836, 23.182], [-13.528, -7.161, 23.182], [-11.913, -3.486, 23.182], [-12.452, -12.061, 23.182], [-10.836, -8.386, 23.182], [-9.221, -4.711, 23.182], [-17.836, -9.611, 23.182], [-16.221, -5.936, 23.182], [-19.451, -13.286, 23.182], [-17.297, -12.061, 23.182], [-15.682, -8.386, 23.182], [-14.067, -4.711, 23.182], [-14.605, -13.286, 23.182], [-12.99, -9.611, 23.182], [-11.375, -5.936, 23.182], [-10.298, -10.836, 23.182], [-8.683, -7.161, 23.182], [-7.068, -3.486, 23.182], [-15.951, -12.673, 25.237], [-14.336, -8.999, 25.237], [-12.721, -5.324, 25.237], [-13.259, -13.898, 25.237], [-11.644, -10.224, 25.237], [-10.029, -6.549, 25.237], [-18.643, -11.448, 25.237], [-17.028, -7.774, 25.237], [-15.413, -4.099, 25.237], [-16.49, -10.224, 25.237], [-14.874, -6.549, 25.237], [-18.105, -13.898, 25.237], [-13.798, -11.448, 25.237], [-12.182, -7.774, 25.237], [-10.567, -4.099, 25.237], [-9.49, -8.999, 25.237], [-7.875, -5.324, 25.237], [-11.106, -12.673, 25.237]]}, "structure_relaxed_by_DFT": {"cell_angstrom": [[-9.691, 0.0, 0.0], [-4.846, -11.024, 0.0], [0.0, 0.0, 30.737]], "elements": ["O", "O", "O", "O", "O", "O", "O", "O", "Ta", "Ta", "Ta", "Ta", "Ta", "Ta", "Ta", "Ta", "O", "O", "O", "O", "O", "O", "O", "O", "O", "O", "O", "O", "O", "O", "O", "O", "O", "O", "O", "O", "O", "O", "O", "O", "Ta", "Ta", "Ta", "Ta", "Ta", "Ta", "Ta", "Ta", "O", "O", "O", "O", "O", "O", "O", "O", "O", "O", "O", "O", "O", "O", "O", "O", "Ta", "Ta", "Ta", "Ta", "Ta", "Ta", "Ta", "Ta", "O", "O", "O", "O", "O", "O", "O", "O", "O", "O", "O", "O", "O", "O", "O", "O", "O", "O", "O", "O", "O", "O", "O", "O", "Ta", "Ta", "Ta", "Ta", "Ta", "Ta", "Ta", "Ta", "O", "O", "O", "O", "O", "O", "O", "O", "Zn", "Zn", "Zn", "Zn", "Zn", "Zn", "Zn", "Zn", "Zn", "Cu", "Cu", "Cu", "Cu", "Cu", "Cu", "Cu", "Cu", "Cu", "Zn", "Zn", "Zn", "Zn", "Zn", "Zn", "Zn", "Zn", "Zn", "Cu", "Cu", "Cu", "Cu", "Cu", "Cu", "Cu", "Cu", "Cu", "Zn", "Zn", "Zn", "Zn", "Zn", "Zn", "Zn", "Zn", "Zn", "Cu", "Cu", "Cu", "Cu", "Cu", "Cu", "Cu", "Cu", "Cu", "Zn", "Zn", "Zn", "Zn", "Zn", "Zn", "Zn", "Zn", "Zn", "Cu", "Cu", "Cu", "Cu", "Cu", "Cu", "Cu", "Cu", "Cu"], "positions_angstrom": [[-9.545, -5.083, 5.5], [-4.699, -5.083, 5.5], [-9.545, -10.595, 5.5], [-4.699, -10.595, 5.5], [-4.989, -2.327, 5.5], [-9.835, -2.327, 5.5], [-4.989, -7.839, 5.5], [-9.835, -7.839, 5.5], [-8.612, -1.079, 6.303], [-3.766, -1.079, 6.303], [-8.612, -6.591, 6.303], [-3.766, -6.591, 6.303], [-5.924, -3.836, 6.302], [-10.769, -3.836, 6.302], [-5.924, -9.348, 6.302], [-10.769, -9.348, 6.302], [-7.401, -2.585, 6.341], [-2.555, -2.585, 6.341], [-7.401, -8.098, 6.341], [-12.247, -8.098, 6.341], [-11.979, -10.855, 6.339], [-7.133, -10.855, 6.339], [-7.133, -5.342, 6.339], [-11.979, -5.342, 6.339], [-9.205, -0.983, 8.094], [-4.359, -0.983, 8.094], [-9.205, -6.495, 8.094], [-4.359, -6.495, 8.094], [-5.333, -3.739, 8.094], [-10.179, -3.739, 8.094], [-5.333, -9.252, 8.094], [-10.179, -9.252, 8.094], [-6.991, -1.868, 9.439], [-2.145, -1.868, 9.439], [-6.991, -7.38, 9.439], [-11.836, -7.38, 9.439], [-7.547, -4.624, 9.439], [-2.701, -4.624, 9.439], [-7.547, -10.136, 9.439], [-12.393, -10.136, 9.439], [-6.042, -3.396, 9.828], [-10.888, -3.396, 9.828], [-6.042, -8.908, 9.828], [-10.888, -8.908, 9.828], [-8.495, -0.64, 9.827], [-3.649, -0.64, 9.827], [-8.495, -6.152, 9.827], [-3.649, -6.152, 9.827], [-5.196, -5.192, 10.637], [-10.042, -5.192, 10.637], [-5.196, -10.705, 10.637], [-10.042, -10.705, 10.637], [-9.341, -2.436, 10.637], [-4.496, -2.436, 10.637], [-9.341, -7.949, 10.637], [-4.496, -7.949, 10.637], [-6.923, -3.5, 11.752], [-2.077, -3.501, 11.746], [-6.921, -9.011, 11.75], [-11.768, -9.015, 11.75], [-7.617, -0.745, 11.754], [-2.771, -0.746, 11.747], [-7.617, -6.257, 11.752], [-2.771, -6.259, 11.744], [-6.07, -5.299, 12.555], [-10.915, -5.301, 12.544], [-6.07, -10.813, 12.549], [-10.918, -10.809, 12.566], [-8.465, -2.542, 12.563], [-3.62, -2.541, 12.558], [-8.463, -8.054, 12.566], [-3.621, -8.057, 12.553], [-5.118, -1.311, 12.956], [-9.969, -1.313, 12.95], [-5.12, -6.824, 12.952], [-9.966, -6.823, 12.95], [-9.423, -4.066, 12.954], [-4.571, -4.065, 12.952], [-9.419, -9.578, 12.953], [-4.573, -9.581, 12.955], [-7.762, -2.197, 14.308], [-2.882, -2.202, 14.294], [-7.761, -7.718, 14.312], [-12.582, -7.705, 14.286], [-6.786, -4.95, 14.293], [-11.673, -4.962, 14.273], [-6.813, -10.471, 14.28], [-11.634, -10.459, 14.302], [-9.524, -0.496, 15.873], [-4.656, -0.486, 15.821], [-9.481, -5.977, 15.838], [-4.615, -5.979, 15.87], [-5.028, -3.222, 15.88], [-9.905, -3.265, 15.852], [-5.081, -8.728, 15.816], [-9.92, -8.737, 15.925], [-8.443, -2.074, 16.074], [-3.542, -2.01, 16.056], [-8.426, -7.534, 16.081], [-3.572, -7.569, 16.046], [-6.105, -4.776, 16.049], [-11.014, -4.827, 16.03], [-6.137, -10.298, 16.035], [-10.987, -10.323, 16.083], [-7.46, -3.616, 16.853], [-2.608, -3.61, 16.859], [-7.5, -9.151, 16.862], [-12.378, -9.155, 16.851], [-7.093, -0.856, 16.852], [-2.242, -0.826, 16.876], [-7.027, -6.376, 16.827], [-11.88, -6.401, 16.84], [-14.978, -10.98, 18.979], [-13.7, -7.033, 19.031], [-11.912, -3.563, 18.898], [-12.462, -11.995, 18.891], [-10.695, -8.581, 18.878], [-9.355, -4.71, 18.938], [-17.922, -9.485, 18.782], [-16.204, -6.156, 18.847], [-19.444, -13.311, 18.958], [-17.351, -11.983, 18.913], [-15.542, -8.62, 18.979], [-14.262, -4.667, 19.075], [-14.523, -13.347, 19.085], [-13.075, -9.403, 18.84], [-11.325, -6.171, 18.862], [-10.168, -10.936, 19.062], [-8.83, -7.081, 19.1], [-7.064, -3.605, 18.922], [-15.994, -12.642, 20.954], [-14.305, -9.042, 21.048], [-12.697, -5.39, 20.905], [-13.206, -13.995, 21.015], [-11.687, -10.214, 20.902], [-10.086, -6.518, 21.072], [-18.606, -11.525, 21.056], [-17.001, -7.822, 20.918], [-15.474, -4.047, 21.052], [-16.529, -10.226, 20.838], [-14.92, -6.52, 21.094], [-18.077, -13.995, 20.976], [-13.767, -11.54, 21.071], [-12.15, -7.813, 20.849], [-10.598, -4.039, 21.033], [-9.473, -9.032, 21.06], [-7.866, -5.399, 20.876], [-11.139, -12.627, 20.94], [-15.145, -10.851, 23.037], [-13.53, -7.176, 23.037], [-11.914, -3.502, 23.037], [-12.453, -12.076, 23.037], [-10.838, -8.401, 23.037], [-9.222, -4.727, 23.037], [-17.837, -9.626, 23.037], [-16.222, -5.952, 23.037], [-19.452, -13.301, 23.037], [-17.299, -12.076, 23.037], [-15.683, -8.401, 23.037], [-14.068, -4.726, 23.037], [-14.607, -13.301, 23.037], [-12.991, -9.626, 23.037], [-11.376, -5.952, 23.037], [-10.299, -10.851, 23.037], [-8.684, -7.176, 23.037], [-7.069, -3.502, 23.037], [-15.953, -12.689, 25.092], [-14.337, -9.014, 25.092], [-12.722, -5.339, 25.092], [-13.26, -13.914, 25.092], [-11.645, -10.239, 25.092], [-10.03, -6.564, 25.092], [-18.645, -11.464, 25.092], [-17.029, -7.789, 25.092], [-15.414, -4.114, 25.092], [-16.491, -10.239, 25.092], [-14.876, -6.564, 25.092], [-18.106, -13.914, 25.092], [-13.799, -11.464, 25.092], [-12.184, -7.789, 25.092], [-10.568, -4.114, 25.092], [-9.492, -9.014, 25.092], [-7.876, -5.339, 25.092], [-11.107, -12.689, 25.092]]}, "run_times": ["search of a film's placings with PET-MAD (184 atoms): 162 s on 16 vCPUs (AMD EPYC).", "r²SCAN+rVV10 relaxation of a slab, 5 runs (72 to 184 atoms): 54 to 1,226 s each on 16 vCPUs (AMD EPYC, Intel Xeon).", "r²SCAN+rVV10 levels of a slab (184 atoms): 243 s on 16 vCPUs (AMD EPYC)."]}